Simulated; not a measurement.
{"formula": "Fe6Si2B", "space_group": "P-62m", "property": "magnetic moments under pressure", "method": {"name": "r²SCAN, from cells of slightly less and more volume with the shape and atoms relaxed, at 0 K", "program": "dft", "known_error": "In our tests of r²SCAN on three strongly magnetic metals, the net moment's fall with pressure was within 12% of the measured one in two of them, but three times too small in YFe₂, and in 29 crystals whose d ln m/d ln V was 1 or more, another meta-GGA found no magnetic order in half, and typically differed by a factor of two in the rest."}, "notes": ["The remaining notes are on the crystal's structure and ground state.", "r²SCAN can give a metal moments that are too large, or that the real one lacks, and can choose the wrong order."], "values": {"log_moment_slope_with_log_volume": 0.61, "hydrostatic_bulk_modulus_GPa": 208}, "structure": {"cell": {"a": 6.155, "c": 2.933}, "sites": [["Fe", "3f", 0.2423, 0, 0], ["Fe", "3g", 0.6153, 0, 0.5], ["Si", "2c", "1/3", "2/3", 0], ["B", "1b", 0, 0, 0.5]], "relaxed_in": "r²SCAN", "starting_structure": "a calculated one, made by putting other elements into a structure from the Materials Project or the Crystallography Open Database and relaxing it with the learned potential PET-OMat"}, "ground_state": {"method": "r²SCAN", "program": "dft", "energy_above_hull_meV_per_atom": 0, "magnetic_order": "ferromagnetic"}, "notes_on_the_results": {"notes": ["With 2% less and more volume (steps of 0.02 in ln V), and the shape and atoms relaxed, in the same magnetic order, the pressure changes by +4.38 and −3.94 GPa, which is a bulk modulus of 208 GPa. Each 1% of volume changes a by 0.28% and c by 0.45%.", "The integral of the spin density's size, which is 1.69 μB per atom, changes by −1.21% when squeezed and by +1.25% when stretched, so d ln m/d ln V is 0.61. The net moment changes by −0.104 and +0.115 μB per formula unit."]}, "run_times": {"this_property": ["r²SCAN relaxation in a fixed cell, 7 runs (9 atoms, 1,088 k-points, spin-polarised): from 16 s (1 step) to 28 s (4 steps) on 16 vCPUs (AMD EPYC), summing to 2.3 min."]}}